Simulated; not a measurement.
{"formula": "ScZrTaO6", "space_group": "P4_2nm", "property": "Bader charges", "method": {"name": "r²SCAN, with Bader's analysis of the density", "program": "our DFT code", "known_error": "In our tests on over 100 crystals, our DFT code's and VASP's mean charges of an element differed by 0.01 e in the median, and by about 0.3 e at most, in perchlorates, where our DFT code's match a calculation with all the electrons."}, "notes": ["A Bader charge is not an oxidation state: in a salt it's usually smaller, and in an alloy it also counts how the atoms share the space.", "Our own script averages the atoms' charges, and gives any maximum of the density on a bond between two like atoms of a non-metal or metalloid to those atoms.", "The values leave out spin–orbit coupling.", "The remaining notes are on the crystal's structure and ground state.", "In a wide-gap oxide of Ti, V, Nb, Ta, Mo or W, the gap in r²SCAN is typically 0 to 15% below the measured edge of absorption, by our tests."], "values": {"mean_charges_e": {"Sc": 2.15, "Zr": 2.71, "Ta": 3.06, "O": -1.32}, "mean_basin_volumes_Å3": {"Sc": 8.4, "Zr": 10.1, "Ta": 9.0, "O": 13.7}}, "structure": {"cell": {"a": 4.799, "c": 9.518}, "sites": [["Sc", "2a", 0, 0, 0], ["Zr", "2a", 0, 0, 0.333], ["Ta", "2a", 0, 0, 0.6671], ["O", "4c", 0.1907, 0.1907, 0.5089], ["O", "4c", 0.1918, 0.1918, 0.8252], ["O", "4c", 0.205, 0.205, 0.1688]], "relaxed_in": "r²SCAN", "starting_structure": "a calculated one from the Alexandria database"}, "ground_state": {"method": "r²SCAN", "program": "our DFT code", "energy_above_hull_meV_per_atom": 37, "magnetic_order": "none"}, "run_times": {"this_property": ["Our DFT code, r²SCAN single point with Bader charges (18 atoms, 192 k-points): 30 s on 4 vCPUs (AMD EPYC)."]}}